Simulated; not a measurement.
{"formula": "FrSeO2Cl", "space_group": "P2_1/m", "property": "refractive index and optical absorption", "method": {"name": "r²SCAN+rVV10 by independent particles, moved to HSE06's gap, without excitons, local fields, phonons or spin–orbit coupling", "program": "dft", "known_error": "In our tests on 54 crystals with direct gaps over 1.2 eV, it missed the refractive index measured below the gap by 3% on average, while Abbe numbers were about a quarter too high, and absorption near the edge was often only half the measured."}, "notes": ["Local fields, which are strong in a molecule or a molecular ion, would lower the index most along its bonds, and can halve the birefringence.", "The onsets share the error of HSE06's gap. In our tests on 150 semiconductors to which it gave 1 to 4 eV, HSE06 missed the measured gap by 0.3 eV on average, and was up to about 1 eV too narrow in ionic ones.", "Coordinates of k are in the reciprocal axes of the conventional cell.", "The remaining notes are on the crystal's structure and ground state.", "Nearly all the compounds of Fr from which the hull is built are copies of like elements' compounds, so a missing competing phase is likelier than usual.", "The gap in r²SCAN+rVV10 is typically 20 to 30% too narrow, by our tests."], "values": {"refractive_index_at_long_wavelengths": 1.87, "electronic_permittivity": 3.54, "refractive_index_at_589_nm": 1.97, "refractive_index_at_589_nm_by_polarisation": {"at 3° from c": 1.73, "along b": 1.86, "nearly perpendicular to the bc plane": 2.34}, "birefringence_at_long_wavelengths": 0.411, "birefringence_at_589_nm": 0.607, "abbe_number": 9.0, "onset_of_direct_absorption_at_1_per_μm_eV": 3.17, "onset_above_band_gap_eV": 0.05, "onset_of_direct_absorption_at_10_per_μm_eV": 3.21, "direct_absorption_at_589_nm_per_μm": 0, "efficiency_of_an_ideal_solar_cell_0.5_μm_thick_by_direct_absorption_percent": 2.9}, "structure": {"cell": {"a": 5.285, "b": 6.271, "c": 8.009, "beta": 96.09}, "sites": [["Fr", "2e", 0.2264, 0.25, 0.3151], ["Se", "2e", 0.2906, 0.25, 0.8122], ["Cl", "2e", 0.7661, 0.25, 0.9135], ["O", "4f", 0.2741, 0.0403, 0.6899]], "relaxed_in": "r²SCAN+rVV10", "starting_structure": "a guess, made by putting other elements into another crystal's structure, with its cell estimated from like compounds, by learned potentials and a fit to DFT's volumes"}, "ground_state": {"method": "r²SCAN+rVV10", "program": "dft", "energy_above_hull_meV_per_atom": 20, "magnetic_order": "none"}, "notes_on_the_results": {"notes": ["Every transition is moved up by 0.75 eV, which makes the least direct gap 3.17 eV, as in HSE06. The band gap in HSE06 is 3.12 eV, and without phonons nothing is absorbed between the two.", "The transition across r²SCAN+rVV10's least direct gap, at the zone-boundary point k = (0.5, 0, −0.5), is allowed: its Kane energy 2|p|²/m is 2.41 eV, as a mean over polarisations. That is summed over the 2 transitions within about 0.03 eV of the lowest.", "Some polarisation reaches 1 per μm at 3.17 eV, and at 3.98 eV all of them do, a spread of 0.81 eV. The first polarisation lies perpendicular to the bc plane and the last along b, 90° apart.", "Up to 10 eV, the mean ε₂, smoothed by 0.1 eV, has peaks of 5.4 at 3.4 eV, 2.3 at 5.1 eV and 2.9 at 8.2 eV.", "The mean indices, the absorption, its onsets and the efficiency are from n and k averaged over the three principal polarisations, whose permittivities are the eigenvalues of the complex tensor. The electronic permittivity is the mean of those eigenvalues in the static limit, and so needn't be the mean index squared.", "Sunlight (AM1.5G) offers 1.3 mA/cm² above the band gap of 3.12 eV, of which a film 500 nm thick on a mirror, with no reflection at its front, absorbs 1.1 by direct transitions. With only the radiative loss of a perfect absorber with that gap, a film's efficiency would be 2.9%."]}, "run_times": {"this_property": ["HSE06 single point with band energies (10 atoms, 36 k-points, bands at 4 k-points): 19 s on 16 vCPUs (Intel Xeon).", "r²SCAN+rVV10 single point with independent-particle optics, 2 runs (10 atoms, 72 k-points): 41 s (1 k-point for the optics, 19 empty bands) and 10 min (48 empty bands, k·p interpolation between the k-points) on 4 vCPUs (Intel Xeon).", "Together these used 49 vCPU-minutes."]}}